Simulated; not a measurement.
{"formula": "BaRh2B2", "space_group": "Fddd", "property": "orbital make-up of the electronic states", "method": {"name": "r²SCAN, with Löwdin's projections of the states", "program": "our DFT code", "known_error": "In our tests on 61 crystals, our DFT code and VASP agreed within 0.05 eV on a centre and 1 point on a share nine times in ten, but another choice of orbitals often changes a share by 10 to 60% of itself, and typically moves a centre by 0.1 eV, or by 0.3 for an early metal's d and 0.7 for a metal's p."}, "notes": ["Our DFT code projects the states on free atoms' orbitals, made orthogonal by Löwdin's method, and our own script averages over energy, so counts and shares are approximate.", "A shell's centre is the mean energy of the middle 80% of its filled states, over all its element's atoms, and its marks are the means around their 10% and 90% points. Its count includes its share of the bonds, so a formally empty shell has one too.", "Energies are from the Fermi level, and states are counted down to −12 eV, or −17 for Ba 5p and B 2p. A shell may have gaps between its marks, so its centre is a mean and needn't be a level. Weight in a distant band can pull a mark far out, and the centre too.", "Densities of states are of both spins, and are converged to about 5%, except beside narrow peaks and in dips. Those at the Fermi level are averaged over about 0.1 eV, so beside a steep edge they take in its tail.", "The rest of the states lies in shells that aren't named, such as most elements' outer s, or in no orbital, as between the atoms. Most metals' empty p shells aren't projected on, so their neighbours' counts and shares take in part of that weight.", "The empty d shell of Ba is projected on for the shares, and not for the counts.", "The d shell of Ba is wide enough to take in part of the neighbours' states, so its weight at the Fermi level can be too high.", "These states are calculated without spin–orbit coupling, which would split Ba 5p."], "values": {"filled_shells": {"Ba 5p": {"electrons_per_atom": 5.9, "centre_eV": -13.26, "lower_mark_eV": -13.7, "upper_mark_eV": -11.1}, "Rh 4d": {"electrons_per_atom": 8.2, "centre_eV": -3.36, "lower_mark_eV": -6.0, "upper_mark_eV": -1.8}, "B 2p": {"electrons_per_atom": 2.4, "centre_eV": -3.51, "lower_mark_eV": -6.2, "upper_mark_eV": -0.8}}, "states_at_the_fermi_level_per_eV_per_atom": 0.23, "mean_states_per_eV_per_atom_in_ranges_from_the_fermi_level": {"−1.5 to 0 eV": 0.29, "−0.3 to 0 eV": 0.26, "0 to 0.3 eV": 0.21, "0 to 1.5 eV": 0.41}, "shares_at_the_fermi_level_percent": {"B 2p": 39, "Rh 4d": 31, "Ba 5d": 19, "the rest": 11}, "states_at_the_fermi_level_per_eV_per_atom_of_its_element": {"Ba 5d": 0.22, "Rh 4d": 0.18, "B 2p": 0.23}}, "structure": {"origin_choice": 2, "cell": {"a": 6.208, "b": 9.519, "c": 10.827}, "sites": [["Ba", "8a", 0.125, 0.125, 0.125], ["Rh", "16g", 0.125, 0.125, 0.4938], ["B", "16f", 0.125, 0.4586, 0.125]], "relaxed_in": "r²SCAN", "starting_structure": "a calculated one from the Open Quantum Materials Database"}, "ground_state": {"method": "r²SCAN", "program": "our DFT code", "energy_above_hull_meV_per_atom": 47, "magnetic_order": "none"}, "notes_on_the_results": {"notes": ["Within 1.5 eV of the Fermi level the density of states, per eV and atom and averaged over about 0.1 eV, is highest (0.77) at +1.25 eV. Within 1.5 eV of the Fermi level it is lowest (0.19) at +0.10 eV.", "The remaining notes are on the crystal's structure and ground state.", "The crystal lies 47 meV per atom above another structure of this formula, a measured one (COD 7209430) in space group I4/mmm."]}, "run_times": {"this_property": ["Our DFT code, r²SCAN single point with density of states, 2 runs (10 atoms, 8×8×8 k-mesh, 14×14×14 k-mesh for the density of states): 25 to 31 s each on 16 vCPUs (AMD EPYC).", "Of these, the runs added for the analysis of the shells (methods run: r²SCAN) used 8.3 vCPU-minutes.", "Of these, the runs added for the analysis of the Fermi level (methods run: r²SCAN) used 6.7 vCPU-minutes.", "A calculation may also rest on runs that weren't added for it."]}}